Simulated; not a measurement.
{"formula": "CuInHfS4", "space_group": "Imma", "property": "point defect", "of": {"defect": "In on Hf's site"}, "method": {"name": "r²SCAN supercell at one k-point, searched from several starting structures in PBEsol, corrected for its size, and set against HSE06's band edges", "program": "VASP 6.6.1, with our DFT code for the band edges and the permittivity, and pydefect 0.10.1 for the correction"}, "notes": ["Charges from +1 to −1 were calculated, in a supercell of 56 atoms whose images lie 10.4 Å apart. There, at one mean-value k-point, away from Γ, VASP relaxed eight defect structures with PBEsol, and then, with r²SCAN, the best at each charge that the defect held. A relaxation stops, often at its first step in the second functional, once it is predicted to gain under 4 meV more in the first or 8 meV in the second, and that gain is counted. One that runs out of steps may have up to 50 meV left. The size correction (after Kumagai and Oba) uses a static permittivity of 16 to 31 by axis, from our DFT code's perturbation theory with r²SCAN. That functional gives this crystal a direct gap of only 0.54 eV, so the permittivity is a rough one, from a coarse k-mesh that avoids the points of high symmetry.", "Only the nearest neighbours are listed, so longer bonds may be left out.", "The remaining notes are on the crystal's structure and ground state.", "r²SCAN puts Cu's and Ag's filled d levels too high, so such a compound's gap is typically 0.6 to 1.1 eV too narrow, and can close."], "values": {"host_band_gap_eV": 1.3, "stable_charges": [0, -1], "transition_levels": [{"charges": "0/-1", "above_valence_band_eV": 0.02, "below_conduction_band_eV": 1.28, "kind": "shallow acceptor"}], "formation_energy_with_fermi_level_at_valence_band_top_eV": {"0": 0.86, "-1": 0.88}, "formation_energy_with_fermi_level_in_mid_gap_eV": 0.23, "growth_for_these_energies": {"favours_the_defect": "most", "chemical_potentials_from_elements_at_0_K_eV": {"In": -1.83, "Hf": -5.27}, "in_equilibrium_with": ["the phases into which the crystal would decompose, in its place", "solid HfS₂ from the Materials Project", "solid CuInS₂ from the Materials Project", "solid HfS₃ from the Materials Project", "solid CuIn₅S₈ from the Materials Project"]}, "opposite_growth": {"chemical_potentials_from_elements_at_0_K_eV": {"In": -0.25, "Hf": -3.1}, "in_equilibrium_with": ["the phases into which the crystal would decompose, in its place", "elemental Cu", "solid HfS₂ from the Materials Project", "solid CuInS₂ from the Materials Project"], "adds_to_formation_energy_eV": 0.58}}, "structure": {"cell": {"a": 7.321, "b": 7.398, "c": 10.643}, "sites": [["Cu", "4e", 0, 0.25, 0.6203], ["In", "4a", 0, 0, 0], ["Hf", "4c", 0.25, 0.25, 0.25], ["S", "8h", 0, 0.0093, 0.2546], ["S", "8i", 0.2469, 0.25, 0.0085]], "relaxed_in": "r²SCAN", "starting_structure": "a calculated one from the Alexandria database"}, "ground_state": {"method": "r²SCAN", "program": "our DFT code", "energy_above_hull_meV_per_atom": 26, "magnetic_order": "none"}, "notes_on_the_results": {"notes": ["Aligned by the mean electrostatic potential, HSE06's valence-band top lies 0.60 eV below r²SCAN's, and its conduction-band bottom 0.14 eV above r²SCAN's, whose gap is 0.56 eV with the supercell's settings. These values leave out spin–orbit coupling, which hardly changes the ground state's gap. Unless it is said below, a deep level stays put while those edges move, so its depth changes by that edge's shift.", "The level (0/−1) is shallow: no deeper state of its hole was found by a search that began in PBEsol, and a hydrogen-like model with a calculated band mass of 0.61 free-electron masses binds it by roughly 0.018 eV.", "At a charge of −1, it has 6 S at 2.60 to 2.64 Å, where Hf had 6 S at 2.56 Å.", "These energies put the crystal 26 meV per atom above its competing phases of other formulas, which is within the functional's error, so it is taken as level with them, which narrows the chemical potentials' range or fixes them.", "With the Fermi level less than 0.42 eV below the conduction-band bottom its energy is below zero, so it would form until it had pushed the Fermi level back."], "on_the_method": {"known_error": "This sort of defect wasn't checked systematically, but donors' levels deeper than 0.1 eV were 0.4 eV from measured ones on average, and anion vacancies' 0.6 eV; formation energies were 0.5 eV off for Schottky and Frenkel pairs, nearly all in halides, and a like calculation of neutral oxygen vacancies was 0.8 eV off."}}, "run_times": {"this_property": ["Our DFT code, r²SCAN single point (14 atoms, 45 k-points): 16 s on 4 vCPUs (Intel Xeon).", "Our DFT code, HSE06 single point (14 atoms, 4×4×4 k-mesh): 1.7 min on 16 vCPUs (Intel Xeon).", "Our DFT code, r²SCAN single point with band energies (14 atoms, 4×4×4 k-mesh, bands at 4 k-points): 14 s on 4 vCPUs (Intel Xeon).", "Our DFT code, r²SCAN DFPT permittivity and Born charges with their ground state (14 atoms, 3×3×3 k-mesh): 4.8 min on 16 vCPUs (Intel Xeon).", "Our DFT code, r²SCAN DFPT Γ-point phonons with their ground state (14 atoms, 3×3×3 k-mesh): 13 min on 16 vCPUs (Intel Xeon).", "pydefect, finite-size charge corrections, 8 runs: 2 to 3 s each on 4 vCPUs (AMD EPYC), summing to 22 s.", "Its runs, timed or not, include those on the perfect crystal, and any on an element, but not those behind its hull of competing phases."]}}